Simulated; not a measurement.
{"formula": "Ti8Mo2Fe", "space_group": "C2/m", "property": "relaxed structure and formation energy", "method": {"name": "r²SCAN", "program": "dft", "known_error": "On magnetic metals in our tests, it missed measured formation enthalpies by 0.08 eV per atom and volumes by 2% on average. Its competing phases and elements may have used any of our builds. Put on one zero, their energies agreed within 0.13 meV per atom in nine of ten, but about one magnetic run in fifty ended in another state."}, "notes": ["A learned potential took the relaxation's first steps, and DFT finished it. No distortion of lower symmetry was looked for, except any that an order of spins or orbitals brings, so the crystal may be unstable against one.", "The hull is built from a list of measured and predicted phases of these elements, in the same method. Most of those were relaxed by a learned potential and then loosely by DFT, which in a few left the potential's cell as it was.", "In our tests the cohesive energies of 22 transition metals missed by 0.4 eV per atom on average, and a compound carries its elements' errors in proportion.", "The states at the Fermi level are averaged over about 0.1 eV.", "A label such as Ti1 counts that element's sites, in the structure's order.", "The formation energy is relative to ω-Ti (lower in r²SCAN than its usual form), bcc Mo and ferromagnetic bcc Fe.", "Our list of phases has no other structure of this formula, so none was compared.", "r²SCAN puts the magnetic metals Cr, Fe and Co too low in energy beside many of their compounds, so one that has been made can seem unstable, most of all where that element is among its competing phases. In our tests, the formation energies of CoSb, Co₂P, Zr₂Co, HfCo₂, FeGe, FeSi and Cr₃Si lay about 0.1 to 0.2 eV per atom above measured ones, but those of Pt's alloys with Cr or Fe (CrPt₃, FePt, FePt₃ and Fe₃Pt) lay about as far below.", "r²SCAN can give a metal moments that are too large, or that the real one lacks, and can choose the wrong order."], "structure": {"cell": {"a": 14.24, "b": 4.425, "c": 5.93, "beta": 106.96}, "sites": [["Ti", "4i", 0.1054, 0, 0.4291], ["Ti", "4i", 0.1562, 0, 0.9206], ["Ti", "4i", 0.3254, 0, 0.7919], ["Ti", "4i", 0.4797, 0, 0.2423], ["Mo", "4i", 0.2961, 0, 0.3383], ["Fe", "2a", 0, 0, 0]], "relaxed_in": "r²SCAN", "before_relaxation": {"source": "a calculated one from the Alexandria database", "space_group": "C2/m", "cell": {"a": 14.153, "b": 4.416, "c": 5.93, "beta": 105.9}, "sites": [["Ti", "4i", 0.104, 0, 0.4338], ["Ti", "4i", 0.1559, 0, 0.9213], ["Ti", "4i", 0.3262, 0, 0.79], ["Ti", "4i", 0.4797, 0, 0.2396], ["Mo", "4i", 0.2972, 0, 0.3392], ["Fe", "2a", 0, 0, 0]]}}, "values": {"formation_energy_eV_per_atom": 0.019, "energy_above_hull_meV_per_atom": 109, "cohesive_energy_eV_per_atom": 4.84, "band_gap_eV": 0.0, "states_at_fermi_level_per_eV_per_atom": 0.92, "unenhanced_sommerfeld_coefficient_mJ_per_K2_per_mol_of_atoms": 2.17, "density_g_per_cm3": 5.86, "volume_Å3_per_atom": 16.25, "magnetic_order": "ferrimagnetic", "kind_of_order_is_decided_in_this_method": true, "net_moment_μB_per_formula_unit": 3.33, "dimensions_of_bonding": 3, "is_polar": false, "nearest_neighbours_Å": {"Ti–Fe": 2.4, "Ti–Mo": 2.6}, "neighbours": {"Ti1": "1 Fe at 2.55 Å, 3 Mo (2 at 2.76 and 1 at 2.92 Å) and 10 Ti (5 at 2.79 to 2.89 and 5 at 3.24 to 3.40 Å)", "Ti2": "1 Fe at 2.40 Å, 3 Mo (1 at 2.69 and 2 at 2.89 Å) and 9 Ti (6 at 2.73 to 2.91 and 3 at 3.30 to 3.38 Å)", "Ti3": "4 Mo (1 at 2.60, 2 at 2.78 and 1 at 3.39 Å), 8 Ti at 2.73 to 3.24 Å and 2 Fe at 3.29 Å", "Ti4": "2 Fe at 2.70 Å, 2 Mo at 2.83 and 3.43 Å and 10 Ti at 2.84 to 3.40 Å", "Mo": "12 Ti (10 at 2.60 to 2.92 and 2 at 3.39 to 3.43 Å) and 2 Mo at 3.43 Å", "Fe": "8 Ti (2 at 2.40, 2 at 2.55 and 4 at 2.70 Å) [cube]"}, "lowest_mixture_of_other_formulas": [{"formula": "Ti2Mo", "space_group": "C2/m", "share_of_atoms": 0.545, "formation_energy_eV_per_atom": -0.087, "structure_is_by_analogy": true}, {"formula": "Ti", "share_of_atoms": 0.273}, {"formula": "TiFe", "space_group": "Pm-3m", "share_of_atoms": 0.182, "formation_energy_eV_per_atom": -0.228, "structure_is_from": "the Materials Project"}], "energy_above_that_mixture_meV_per_atom": 109}, "run_times": {"relaxation_and_ground_state": ["The learned potential PET-OMat, first guess at the structure, which DFT may not use (11 atoms): 12 s on 4 vCPUs (AMD EPYC).", "r²SCAN single point (11 atoms, 60 k-points, spin-polarised): 65 s on 4 vCPUs (Intel Xeon).", "r²SCAN single point, 5 runs (spin-polarised, light settings): from 48 s (22 atoms, 120 k-points) to 4.3 min (11 atoms, 200 k-points) on 16 vCPUs, summing to 14 min.", "r²SCAN relaxation, 2 runs (spin-polarised): 22 s (11 atoms, 243 k-points, 8 steps) and 47 s (22 atoms, 108 k-points, 9 steps) on 16 vCPUs (AMD EPYC).", "r²SCAN single point (11 atoms, 200 k-points, light settings): 27 s on 4 vCPUs (Intel Xeon).", "r²SCAN single point, 21 runs (spin-polarised): from 7 s (11 atoms, 200 k-points, light settings) to 2.2 min (22 atoms, 120 k-points, light settings) on 16 vCPUs, summing to 15 min.", "r²SCAN single point with band energies (11 atoms, 576 k-points, bands at 372 k-points, spin-polarised): 68 s on 16 vCPUs (Intel Xeon).", "Together these used 8.4 vCPU-hours."]}}